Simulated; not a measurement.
{"formula": "CoInTeO6", "space_group": "P312", "property": "effective masses", "method": {"name": "r²SCAN+U without spin–orbit coupling or phonons, as the bare bands' conductivity masses, averaged over each edge's carriers at 300 K", "program": "The DFT code and BoltzTraP2 26.3.1"}, "notes": ["A carrier's mass is the harmonic mean over directions.", "The distance to the next band is the least at one k-point, among the states within 0.1 eV of the edge.", "Coordinates of k are in the reciprocal axes of the conventional cell.", "The remaining notes are on the crystal's structure and ground state.", "In a compound of low-spin Fe, Co or Ni without moments, the gap in r²SCAN+U can be too wide as well as too narrow."], "caution": "Some of these results are doubtful; see the notes after them.", "values": {"electron_mass_mₑ": 0.34, "electron_masses_by_direction_mₑ": {"in the ab plane": 0.35, "along c": 0.32}, "electron_density_of_states_mass_mₑ": 0.33, "effective_density_of_conduction_states_at_300_K_per_cm3": 4.9e+18, "conduction_bottom_at": "Γ", "distance_to_the_next_conduction_band_eV": 0.93, "hole_mass_mₑ": 3.2, "hole_masses_by_direction_mₑ": {"in the ab plane": 4.5, "along c": 2.0}, "hole_density_of_states_mass_mₑ": 5.3, "effective_density_of_valence_states_at_300_K_per_cm3": 3.1e+20, "valence_top_at": "near k = (0.67, −0.33, 0.33)", "distance_to_the_next_valence_band_eV": 0.1}, "structure": {"cell": {"a": 4.982, "c": 4.623}, "sites": [["Co", "1a", 0, 0, 0], ["In", "1d", "1/3", "2/3", 0.5], ["Te", "1e", "2/3", "1/3", 0], ["O", "6l", 0.3301, 0.0239, 0.7729]], "relaxed_in": "r²SCAN+U (U = 2.3 eV on Co)", "starting_structure": "a guess, made by putting other elements into another crystal's structure, and relaxing or resizing it with learned potentials"}, "ground_state": {"method": "r²SCAN+U", "program": "dft", "energy_above_hull_meV_per_atom": 0, "magnetic_order": "none"}, "notes_on_the_results": {"on_the_method": {"known_error": "We have no test on bands as narrow as its holes', whose masses depend strongly on the functional and the U, and whose real carriers often hop as small polarons."}}, "run_times": {"this_property": ["r²SCAN+U single point with band energies, 4 runs (9 atoms, 8×8×8 k-mesh): from 12 s (bands at 1 k-point) to 18 s (bands at 115 k-points) on 4 vCPUs (AMD EPYC), summing to 61 s.", "r²SCAN+U single point with band energies, 3 runs (9 atoms, 8×8×8 k-mesh): from 9 s to 14 s (both of those: bands at 320 k-points) on 16 vCPUs (AMD EPYC), summing to 36 s.", "BoltzTraP2, band interpolation and Boltzmann transport (9 atoms, 3 bands, 459 irreducible k-points): 57 s on 4 vCPUs (Intel Xeon).", "Together these used 17 vCPU-minutes."]}}